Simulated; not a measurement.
{"formula": "CrMoS4", "space_group": "P-6m2", "property": "electric field gradients and quadrupole couplings", "method": {"name": "r²SCAN+rVV10", "program": "dft", "known_error": "In our tests on 74 crystals, none a known magnet or with a U, 83 quadrupole couplings lay typically 10% from the measured ones, but small ones can be far off, and in four salts with nearly degenerate d orbitals Fe's Mössbauer splittings were mostly 1.6 to 3 times too large."}, "notes": ["The gradients are for atoms at rest. Vzz is the tensor's principal value of largest size. A coupling is the size of eQVzz/h, for the isotope's tabulated quadrupole moment Q (Stone, IAEA, INDC(NDS)-0833, 2021). A site's number counts its element's sites in the structure's order.", "The gradients are those of the magnetic state, whose order, uneven filling of the orbitals or slight distortion can give a site a gradient or an asymmetry that the structure's symmetry forbids. Where it makes a site's atoms differ, the largest is given. An NQR line leaves out the hyperfine field of that order, which would split it.", "The remaining notes are on the crystal's structure and ground state.", "r²SCAN+rVV10 can give a metal moments that are too large, or that the real one lacks, and can choose the wrong order."], "caution": "Some of these results are doubtful; see the notes after them.", "values": {"sites": {"Cr": {"Vzz_1e21_V_per_m2": -5.18, "asymmetry": 0.75, "isotope": "53Cr", "quadrupole_coupling_size_MHz": 18.8, "highest_NQR_line_MHz": 10.2}, "Mo": {"Vzz_1e21_V_per_m2": -7.46, "asymmetry": 0.04, "isotope": "95Mo", "quadrupole_coupling_size_MHz": 3.97, "highest_NQR_line_MHz": 1.19}, "S1": {"Vzz_1e21_V_per_m2": -6.09, "asymmetry": 0.05, "Vzz_axis": "along c", "isotope": "33S", "quadrupole_coupling_size_MHz": 10.2, "highest_NQR_line_MHz": 5.12}, "S2": {"Vzz_1e21_V_per_m2": -5.4, "asymmetry": 0.0, "Vzz_axis": "along c", "isotope": "33S", "quadrupole_coupling_size_MHz": 9.06, "highest_NQR_line_MHz": 4.53}}}, "structure": {"cell": {"a": 3.154, "c": 12.312}, "sites": [["Cr", "1a", 0, 0, 0], ["Mo", "1b", 0, 0, 0.5], ["S", "2h", "1/3", "2/3", 0.1173], ["S", "2i", "2/3", "1/3", 0.3732]], "relaxed_in": "r²SCAN+rVV10", "starting_structure": "a calculated one from the Open Quantum Materials Database"}, "ground_state": {"method": "r²SCAN+rVV10", "program": "dft", "energy_above_hull_meV_per_atom": 95, "magnetic_order": "antiferromagnetic"}, "notes_on_the_results": {"notes": ["By Löwdin's projections, S1's p orbital along the axis of Vzz holds 1.56 electrons, and the two across it 1.40 each on average; S2's p orbital along the axis of Vzz holds 1.55 electrons, and the two across it 1.38 each on average. These counts move charge from anions to cations, so they compare only between sites with like neighbours, and to about 0.03 electron. In our tests an imbalance of under 0.2 electron followed the gradient poorly.", "At Cr and Mo, a coarser mesh of k-points may change the gradient by up to a quarter, or by 0.04 × 10²¹ V/m² where it is small.", "The remaining notes are on the crystal's structure and ground state.", "A non-collinear magnetic order, of which none was calculated, is likely to be lower.", "The ground state's bands, in r²SCAN+rVV10, touch or overlap only slightly, and that functional can close a real gap."]}, "run_times": {"this_property": ["r²SCAN+rVV10 single point with electric field gradients, 2 runs (24 atoms, spin-polarised): 2.0 min (210 k-points) and 3.0 min (432 k-points) on 16 vCPUs (AMD EPYC).", "r²SCAN+rVV10 single point (24 atoms, 256 k-points, spin-polarised): 2.6 min on 16 vCPUs (AMD EPYC).", "Together these used 2.0 vCPU-hours."]}}